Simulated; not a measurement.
{"formula": "SrBi5O9", "space_group": "P1", "property": "relaxed structure and formation energy", "method": {"name": "r²SCAN+rVV10", "program": "dft", "known_error": "On layered crystals in our tests, it missed measured formation enthalpies by 0.08 eV per atom and volumes by 1.9% on average. Its competing phases and elements may have used one too. Put on one zero, their energies agreed within 0.13 meV per atom in nine of ten, but about one magnetic run in fifty ended in another state."}, "notes": ["DFT took every step of the relaxation. No distortion of lower symmetry was looked for, except any that an order of spins or orbitals brings, so the crystal may be unstable against one.", "The values with spin–orbit coupling rest on a further run, with no atom moved. All the others leave it out. In our tests on four compounds of Pb, formation energies lay 0.12 eV per atom below measured enthalpies on average without the coupling, and 0.03 below with it.", "The hull is built from a list of measured and predicted phases of these elements, in the same method. Most of those were relaxed by a learned potential and then loosely by DFT, which in a few left the potential's cell as it was.", "Without spin–orbit coupling, which lowers free atoms of Tl, Pb, Bi and Po, the cohesive energy is too high.", "The states at the Fermi level are averaged over about 0.1 eV.", "A label such as Bi1 counts that element's sites, in the structure's order.", "The formation energy is relative to fcc Sr (ferromagnetic in r²SCAN+rVV10, unlike the real metal; the moments lower that metal by about 8 meV per Sr atom), rhombohedral Bi and O₂ molecules."], "caution": "Some of these results are doubtful; see the notes after them.", "structure": {"cell": {"a": 3.94, "b": 6.837, "c": 9.529, "alpha": 89.96, "beta": 87.7, "gamma": 91.51}, "sites": [["Sr", "1a", 0, 0, 0], ["Bi", "1a", 0.0285, 0.362, 0.6452], ["Bi", "1a", 0.4905, 0.1686, 0.3195], ["Bi", "1a", 0.4959, 0.4827, 0.9626], ["Bi", "1a", 0.5826, 0.8376, 0.6561], ["Bi", "1a", 1.103, 0.6703, 0.3042], ["O", "1a", 0.0665, 0.3149, 0.8639], ["O", "1a", 0.0907, 0.7849, 0.5765], ["O", "1a", -0.1138, 0.9654, 0.2768], ["O", "1a", 0.4823, 0.2062, 0.1018], ["O", "1a", 0.5155, 0.8702, 0.8682], ["O", "1a", 0.5918, 0.5206, 0.7177], ["O", "1a", 0.6276, 0.144, 0.6069], ["O", "1a", 0.6962, 0.4678, 0.3482], ["O", "1a", 1.0702, 0.6408, 0.0854]], "relaxed_in": "r²SCAN+rVV10", "before_relaxation": {"source": "a calculated one from the Materials Project", "space_group": "P1", "cell": {"a": 3.903, "b": 7.008, "c": 10.702, "alpha": 82.9, "beta": 80.32, "gamma": 89.87}, "sites": [["Sr", "1a", 0, 0, 0], ["Bi", "1a", 0.1496, 0.3842, 0.6882], ["Bi", "1a", 0.3564, 0.1038, 0.3064], ["Bi", "1a", 0.5129, 0.5035, 0.9689], ["Bi", "1a", 0.6386, 0.872, 0.6867], ["Bi", "1a", 0.8624, 0.6044, 0.2902], ["O", "1a", 0.0459, 0.3449, 0.8916], ["O", "1a", 0.1756, 0.8375, 0.6057], ["O", "1a", 0.3624, 0.7736, 0.2873], ["O", "1a", 0.4492, 0.1517, 0.1075], ["O", "1a", 0.5508, 0.8403, 0.8916], ["O", "1a", 0.6114, 0.547, 0.7426], ["O", "1a", 0.6331, 0.1812, 0.693], ["O", "1a", 0.8524, 0.2728, 0.3169], ["O", "1a", 0.9556, 0.6315, 0.09]]}}, "values": {"formation_energy_eV_per_atom": -1.494, "energy_above_hull_meV_per_atom": 91, "cohesive_energy_eV_per_atom": 4.18, "band_gap_eV": 0.0, "states_at_fermi_level_per_eV_per_atom": 0.05, "unenhanced_sommerfeld_coefficient_mJ_per_K2_per_mol_of_atoms": 0.11, "density_g_per_cm3": 8.27, "volume_Å3_per_atom": 17.09, "magnetic_order": "none", "formation_energy_with_spin_orbit_eV_per_atom": -1.354, "band_gap_with_spin_orbit_eV": 0.0, "states_at_fermi_level_with_spin_orbit_per_eV_per_atom": 0.05, "dimensions_of_bonding": 2, "is_polar": true, "nearest_neighbours_Å": {"Bi–O": 2.04, "Sr–O": 2.47}, "neighbours": {"Sr": "7 O at 2.47 to 2.67 Å", "Bi1": "6 O (3 at 2.12 to 2.18 and 3 at 2.56 to 2.97 Å) [1 more O at 3.25 Å]", "Bi2 and Bi5": "5 O (3 at 2.09 to 2.23 and 2 at 2.71 to 2.82 Å) [distorted BiO₃ trigonal pyramid]", "Bi3": "7 O (4 at 2.26 to 2.36 and 3 at 2.69 to 2.80 Å)", "Bi4": "5 O at 2.04 to 2.25 Å [distorted BiO₅ trigonal bipyramid]", "O1": "3 Bi (1 at 2.12, 1 at 2.26 and 1 at 2.69 Å) and 1 Sr at 2.51 Å", "O2 and O7": "4 Bi (2 at 2.13 to 2.18 and 2 at 2.71 to 2.97 Å, the nearest two 132 to 134° apart)", "O3 and O9": "3 Bi (2 at 2.10 to 2.30 and 1 at 2.77 to 2.78 Å, the nearest two 119 to 150° apart) and 1 Sr at 2.61 to 2.67 Å", "O4": "2 Bi at 2.09 and 2.31 Å (132° apart) and 2 Sr at 2.56 and 2.66 Å", "O5": "2 Bi at 2.04 and 2.80 Å and 2 Sr at 2.47 and 2.53 Å", "O6": "4 Bi at 2.15 to 2.56 Å", "O8": "3 Bi (1 at 2.12, 1 at 2.20 and 1 at 2.79 Å, the nearest two 147° apart)"}, "shortest_distances_of_other_pairs_Å": {"Bi–Bi": 3.69, "Sr–Bi": 3.71, "Sr–Sr": 3.94}, "lowest_mixture_of_other_formulas": [{"formula": "Bi2O3", "space_group": "P2_1/c", "share_of_atoms": 0.667, "formation_energy_eV_per_atom": -1.346, "structure_is_from": "the Materials Project"}, {"formula": "SrBiO3", "space_group": "P2_1/c", "share_of_atoms": 0.333, "formation_energy_eV_per_atom": -2.065, "structure_is_from": "the Materials Project"}], "energy_above_that_mixture_meV_per_atom": 91, "lower_form_from_a_second_start": {"space_group": "P1", "cell": {"a": 3.933, "b": 6.918, "c": 9.538, "alpha": 84.71, "beta": 78.27, "gamma": 88.81}, "sites": [["Sr", "1a", 0, 0, 0], ["Bi", "1a", 0.2289, 0.4075, 0.6467], ["Bi", "1a", 0.3499, 0.1323, 0.3266], ["Bi", "1a", 0.4891, 0.4768, 0.9756], ["Bi", "1a", 0.6662, 0.8821, 0.6448], ["Bi", "1a", 0.8869, 0.6307, 0.3166], ["O", "1a", 0.0975, 0.3362, 0.8735], ["O", "1a", 0.2101, 0.8265, 0.5614], ["O", "1a", -0.1666, 0.9614, 0.2829], ["O", "1a", 0.4393, 0.188, 0.1002], ["O", "1a", 0.5749, 0.9088, 0.8589], ["O", "1a", 0.6281, 0.5572, 0.714], ["O", "1a", 0.6379, 0.1899, 0.5743], ["O", "1a", 0.4125, 0.464, 0.3172], ["O", "1a", 1.0082, 0.6369, 0.0955]]}}, "notes_on_the_results": {"notes": ["The crystal's relaxation moved far from the starting structure.", "Through its 7 O, Sr shares edges with 2 Sr and 7 Bi, and corners with 3 Bi. Through its 5 to 7 O, each Bi shares edges with 0 to 4 Sr and 0 to 6 Bi, and corners with 0 to 2 Sr and 3 to 11 Bi.", "The strongest bonds, judged by their lengths, form layers, and the shortest contact between those is Bi–O at 2.71 Å.", "Started from a learned potential's guess instead, DFT relaxes the crystal into another form, with space group P1 and 16.86 Å³ per atom, which is 10 meV per atom lower, and which the energy above the hull doesn't count.", "Neighbours in that form: Sr has 7 O at 2.47 to 2.63 Å. Bi1 has 7 O (3 at 2.13 to 2.23, 1 at 2.54 and 3 at 2.94 to 3.07 Å). Bi2 has 6 O (4 at 2.12 to 2.50 and 2 at 2.88 to 2.91 Å) [1 more O at 3.32 Å]. Bi3 has 6 O at 2.22 to 2.82 Å [1 more O at 3.09 Å]. Bi4 has 5 O at 2.02 to 2.28 Å [BiO₅ trigonal bipyramid]. Bi5 has 4 O at 2.06 to 2.35 Å [BiO₄, with angles of 86 to 125°]. O1 has 3 Bi (1 at 2.13, 1 at 2.26 and 1 at 2.60 Å) and 1 Sr at 2.52 Å. O2 has 4 Bi (2 at 2.16, 1 at 2.91 and 1 at 2.94 Å, the nearest two 131° apart). O3 has 3 Bi (1 at 2.21, 1 at 2.29 and 1 at 2.50 Å) and 1 Sr at 2.63 Å. O4 has 2 Bi at 2.12 and 2.22 Å (127° apart) and 2 Sr at 2.57 and 2.59 Å. O5 has 1 Bi at 2.02 Å and 2 Sr at 2.47 and 2.49 Å. O6 has 4 Bi at 2.13 to 2.54 Å. O7 has 4 Bi (2 at 2.18 to 2.23 and 2 at 2.88 to 3.02 Å, the nearest two 129° apart). O8 has 3 Bi (1 at 2.21, 1 at 2.30 and 1 at 2.35 Å). O9 has 3 Bi (1 at 2.06, 1 at 2.32 and 1 at 2.82 Å) and 1 Sr at 2.59 Å. The shortest Bi–Bi distance is 3.57 Å, Sr–Bi 3.73 Å and Sr–Sr 3.93 Å.", "In that form the strongest bonds, judged by their lengths, form layers, and the shortest contact between those is Bi–O at 2.88 Å.", "The other values and the later notes are of the crystal, and not of that form.", "Another structure of this formula, one from the Materials Project in space group P1 too, lies 4 meV per atom above the crystal, which counts as a tie, and has nearly the same volume.", "No moments survive from a start with parallel spins."]}, "run_times": {"relaxation_and_ground_state": ["The learned potential PET-MAD, first guess at the structure, which DFT may not use (15 atoms): 21 s on 4 vCPUs (Intel Xeon).", "r²SCAN+rVV10 single point, 6 runs (15 atoms): from 11 s (108 k-points, light settings) to 21 s (112 k-points, spin-polarised, light settings) on 16 vCPUs (AMD EPYC), summing to 88 s.", "r²SCAN+rVV10 relaxation, 8 runs (15 atoms): from 18 s (60 k-points, 6 steps) to 1.8 min (144 k-points, 22 steps) on 16 vCPUs (AMD EPYC), summing to 7.0 min.", "r²SCAN+rVV10 single point with band energies (15 atoms, 168 k-points, bands at 469 k-points): 49 s on 16 vCPUs (AMD EPYC).", "r²SCAN+rVV10 single point with density of states (15 atoms, 80 k-points, 640-point k-mesh for the density of states): 27 s on 16 vCPUs (AMD EPYC).", "r²SCAN+rVV10+SOC single point with density of states (15 atoms, 80 k-points, 640-point k-mesh for the density of states): 3.2 min on 16 vCPUs (AMD EPYC).", "Together these used 3.5 vCPU-hours."]}}